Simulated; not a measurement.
{"formula": "TlNb(PO4)2", "space_group": "C2/m", "property": "spin–orbit splittings at the band edges", "method": {"name": "r²SCAN with spin–orbit coupling", "program": "dft", "known_error": "In our tests on 11 semiconductors with no atom heavier than tellurium, r²SCAN's split-off energies were typically 5% under the measured ones (in Carrier and Wei, arXiv:cond-mat/0403409), while its gaps are usually too narrow, and its spin splittings have had only one test against measurement (Sakano et al., arXiv:1205.3005)."}, "notes": ["The bands, and so the gap, were made self-consistent with spin–orbit coupling, with no atom moved.", "The crystal has an inversion, which with time reversal keeps every level twofold, so no band's spins are split.", "Coordinates of k are in the reciprocal axes of the conventional cell.", "The remaining notes are on the crystal's structure and ground state.", "The gap in r²SCAN is typically 20 to 30% too narrow, by our tests."], "structure": {"cell": {"a": 8.639, "b": 5.251, "c": 8.342, "beta": 93}, "sites": [["Tl", "2a", 0, 0, 0], ["Nb", "2c", 0, 0, 0.5], ["P", "4i", 0.3568, 0, 0.7049], ["O", "4i", 0.2139, 0, 0.5823], ["O", "4i", 0.316, 0, 0.8748], ["O", "8j", 0.0458, 0.2636, 0.3402]], "relaxed_in": "r²SCAN", "starting_structure": "a calculated one from the Open Quantum Materials Database"}, "values": {"r²SCAN_gap_without_the_coupling_eV": 2.94, "r²SCAN_gap_with_the_coupling_eV": 2.92, "valence_top_at": "zone-boundary point k = (1, 0, −0.5)", "conduction_bottom_at": "zone-boundary point k = (0, 0, 0.5)", "valence_spin_splitting_meV": 0, "valence_spin_splitting_coefficient_α_eV_Å": 0, "conduction_spin_splitting_meV": 0, "conduction_spin_splitting_coefficient_α_eV_Å": 0}, "ground_state": {"method": "r²SCAN", "program": "dft", "energy_above_hull_meV_per_atom": 0, "magnetic_order": "none"}, "notes_on_the_results": {"notes": ["Without the coupling, neither edge is a threefold level that lies clear of the other bands, so no split-off energy is given."]}, "run_times": {"this_property": ["r²SCAN+SOC single point with band energies (12 atoms, 48 k-points, with a search for the band edges over many further k-points): 5 s on 16 vCPUs (AMD EPYC)."]}}